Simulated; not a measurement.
{"series": "added N, on bare Si(100), with buckled dimers (p(2×2))", "what_changes": "the coverage", "about": "These values are gathered from the members' own records, and the series may have further members that aren't given here. A pair of members is compared in the methods that have both. The methods disagree on it if two put it in opposite orders, each by more than any stated margin, and it's otherwise too close to tell if one is within that margin. Signs are counted likewise. A percentage is null where the mean size is within the margin. Agreement between methods doesn't show that they're right.", "quantities": [{"quantity": "the mean energy of 1/2 N₂(g) → N(surface), in eV", "methods_and_checks": ["r²SCAN+rVV10, on the lowest structures that a search on learned potentials and DFT's relaxations found. A mean or a change counts from the starting surface. RPBE, rev-vdW-DF2 and HSE06 are single points on the r²SCAN+rVV10 structures and lattice, and of those only rev-vdW-DF2 has dispersion. The cell keeps the untreated lattice, so a modified layer can be strained. Energies have no zero-point, thermal or spin–orbit terms, and none is a barrier. Against measurements, r²SCAN+rVV10 overbound atoms on metals by a mean 12% of their bonds (28% for halogens), where RPBE erred by 5%, and its shifts of levels were off by 38%. Both missed our marks. No binding energy was checked on a semiconductor."], "members": [{"member": "1.7 per nm², or 1/4 for each (1×1) cell of the unreconstructed face", "note": "Back bonds broken in the cell: 3. Added atoms that lie beneath a neighbour: 1. Atoms other than H, N, O, S and halogens that lie over 1.2 Å from the starting places that they best match: 1 Si (up to 1.3 Å).", "r²SCAN+rVV10": -1.27, "RPBE": -0.69, "rev-vdW-DF2": -1.16, "HSE06": -1.06}, {"member": "3.4 per nm², or 1/2 for each (1×1) cell of the unreconstructed face", "note": "Back bonds broken in the cell: 6. Added atoms that lie beneath a neighbour: 2.", "r²SCAN+rVV10": -1.44, "RPBE": -0.84, "rev-vdW-DF2": -1.3, "HSE06": -1.21}, {"member": "6.8 per nm², or 1 for each (1×1) cell of the unreconstructed face", "note": "Back bonds broken in the cell: 17. Added atoms that lie beneath a neighbour: 8. Atoms other than H, N, O, S and halogens that lie over 1.2 Å from the starting places that they best match: 5 Si (up to 5.2 Å; 1 lifted by over 1.5 Å, and at most 2.0). New bonds among the surface's own atoms: 5 Si–Si.", "r²SCAN+rVV10": -1.42, "RPBE": -0.83, "rev-vdW-DF2": -1.3, "HSE06": -1.21}, {"member": "10.2 per nm², or 3/2 for each (1×1) cell of the unreconstructed face", "note": "Back bonds broken in the cell: 22. Added atoms that lie beneath a neighbour: 10. Atoms other than H, N, O, S and halogens that lie over 1.2 Å from the starting places that they best match: 9 Si (up to 3.7 Å; 1 lifted by over 1.5 Å, and at most 1.9). With so many moved, another matching of the atoms could give far fewer broken and new bonds. New bonds among the surface's own atoms: 5 Si–Si.", "r²SCAN+rVV10": -1.58, "RPBE": -0.97, "rev-vdW-DF2": -1.43, "HSE06": -1.39}, {"member": "13.5 per nm², or 2 for each (1×1) cell of the unreconstructed face", "note": "Back bonds broken in the cell: 22. Added atoms that lie beneath a neighbour: 12. Atoms other than H, N, O, S and halogens that lie over 1.2 Å from the starting places that they best match: 6 Si (up to 2.7 Å). New bonds among the surface's own atoms: 2 Si–Si.", "r²SCAN+rVV10": -1.7, "RPBE": -1.07, "rev-vdW-DF2": -1.52, "HSE06": -1.49}], "agreement": {"margin": 0.03, "all methods": {"on_each_member's_sign": {"agree": 5, "disagree": 0}, "on_each_pair's_order": {"agree": 9, "disagree": 0, "too_close_to_tell": 1}}, "RPBE against r²SCAN+rVV10": {"on_each_member's_sign": {"agree": 5, "disagree": 0}, "on_each_pair's_order": {"agree": 9, "disagree": 0, "too_close_to_tell": 1}, "mean_difference": 0.602, "mean_absolute_difference_as_percent_of_the_mean_size": 40.6, "mean_absolute_difference_in_changes_between_members_as_percent_of_their_mean_size": 11.8}, "rev-vdW-DF2 against r²SCAN+rVV10": {"on_each_member's_sign": {"agree": 5, "disagree": 0}, "on_each_pair's_order": {"agree": 9, "disagree": 0, "too_close_to_tell": 1}, "mean_difference": 0.14, "mean_absolute_difference_as_percent_of_the_mean_size": 9.4, "mean_absolute_difference_in_changes_between_members_as_percent_of_their_mean_size": 16.7}, "HSE06 against r²SCAN+rVV10": {"on_each_member's_sign": {"agree": 5, "disagree": 0}, "on_each_pair's_order": {"agree": 9, "disagree": 0, "too_close_to_tell": 1}, "mean_difference": 0.21, "mean_absolute_difference_as_percent_of_the_mean_size": 14.2, "mean_absolute_difference_in_changes_between_members_as_percent_of_their_mean_size": 7.8}}}, {"quantity": "the rise of the vacuum level over the slab's inside, in eV", "methods_and_checks": ["r²SCAN+rVV10, on the lowest structures that a search on learned potentials and DFT's relaxations found. A mean or a change counts from the starting surface. RPBE, rev-vdW-DF2 and HSE06 are single points on the r²SCAN+rVV10 structures and lattice, and of those only rev-vdW-DF2 has dispersion. The cell keeps the untreated lattice, so a modified layer can be strained. Energies have no zero-point, thermal or spin–orbit terms, and none is a barrier. Against measurements, r²SCAN+rVV10 overbound atoms on metals by a mean 12% of their bonds (28% for halogens), where RPBE erred by 5%, and its shifts of levels were off by 38%. Both missed our marks. No binding energy was checked on a semiconductor. A rebuilt layer's shift of levels depends on the structure that its search ended in, which all the methods share. In 76 such layers a second search moved it by a mean 22% (0.24 eV) in r²SCAN+rVV10, and by up to 2 eV, with a change of sign. It moved 78 plain overlayers' shifts by a mean 4%, and seven of those by 0.05 to 0.5 eV."], "members": [{"member": "1.7 per nm², or 1/4 for each (1×1) cell of the unreconstructed face", "r²SCAN+rVV10": -0.1, "RPBE": -0.09, "rev-vdW-DF2": -0.07, "HSE06": -0.1}, {"member": "3.4 per nm², or 1/2 for each (1×1) cell of the unreconstructed face", "r²SCAN+rVV10": -0.16, "RPBE": -0.16, "rev-vdW-DF2": -0.13, "HSE06": -0.16}, {"member": "6.8 per nm², or 1 for each (1×1) cell of the unreconstructed face", "r²SCAN+rVV10": -0.1, "RPBE": -0.07, "rev-vdW-DF2": -0.06, "HSE06": -0.15}, {"member": "10.2 per nm², or 3/2 for each (1×1) cell of the unreconstructed face", "r²SCAN+rVV10": -0.32, "RPBE": -0.3, "rev-vdW-DF2": -0.27, "HSE06": -0.36}, {"member": "13.5 per nm², or 2 for each (1×1) cell of the unreconstructed face", "r²SCAN+rVV10": -0.35, "RPBE": -0.31, "rev-vdW-DF2": -0.28, "HSE06": -0.37}], "agreement": {"margin": 0.03, "all methods": {"on_each_member's_sign": {"agree": 5, "disagree": 0}, "on_each_pair's_order": {"agree": 7, "disagree": 0, "too_close_to_tell": 3}}, "RPBE against r²SCAN+rVV10": {"on_each_member's_sign": {"agree": 5, "disagree": 0}, "on_each_pair's_order": {"agree": 8, "disagree": 0, "too_close_to_tell": 2}, "mean_difference": 0.02, "mean_absolute_difference_as_percent_of_the_mean_size": 9.7, "mean_absolute_difference_in_changes_between_members_as_percent_of_their_mean_size": 13.9}, "rev-vdW-DF2 against r²SCAN+rVV10": {"on_each_member's_sign": {"agree": 5, "disagree": 0}, "on_each_pair's_order": {"agree": 8, "disagree": 0, "too_close_to_tell": 2}, "mean_difference": 0.044, "mean_absolute_difference_as_percent_of_the_mean_size": 21.4, "mean_absolute_difference_in_changes_between_members_as_percent_of_their_mean_size": 13.9}, "HSE06 against r²SCAN+rVV10": {"on_each_member's_sign": {"agree": 5, "disagree": 0}, "on_each_pair's_order": {"agree": 7, "disagree": 0, "too_close_to_tell": 3}, "mean_difference": -0.022, "mean_absolute_difference_as_percent_of_the_mean_size": 10.7, "mean_absolute_difference_in_changes_between_members_as_percent_of_their_mean_size": 19.4}}}, {"quantity": "the energy to take off Si(g), in eV", "methods_and_checks": ["r²SCAN+rVV10. Each value is one local removal from the lowest structure that a search found, with ligands from within 5 Å. What stays behind was only relaxed, so a value is an upper bound, and can jump by several eV between members with the atom that was within reach and how well its hole heals. All the methods share those structures, so their agreement doesn't make such a jump a trend in etching. None has been checked against a measurement. RPBE, rev-vdW-DF2 and HSE06 are single points on the r²SCAN+rVV10 structures and lattice, and of those only rev-vdW-DF2 has dispersion. The cell keeps the untreated lattice, so a modified layer can be strained. Energies have no zero-point, thermal or spin–orbit terms, and none is a barrier."], "members": [{"member": "1.7 per nm², or 1/4 for each (1×1) cell of the unreconstructed face", "note": "Bonds cut: 3 Si–Si.", "r²SCAN+rVV10": 5.31, "RPBE": 4.64, "rev-vdW-DF2": 5.15, "HSE06": 5.13}, {"member": "3.4 per nm², or 1/2 for each (1×1) cell of the unreconstructed face", "note": "Bonds cut: 3 Si–Si.", "r²SCAN+rVV10": 5.65, "RPBE": 4.93, "rev-vdW-DF2": 5.43, "HSE06": 5.51}, {"member": "6.8 per nm², or 1 for each (1×1) cell of the unreconstructed face", "note": "Bonds cut: 3 Si–Si. With the rest in its lowest known form it would be 5.22 eV in r²SCAN+rVV10.", "r²SCAN+rVV10": 5.52, "RPBE": 5.01, "rev-vdW-DF2": 5.48, "HSE06": 5.29}, {"member": "10.2 per nm², or 3/2 for each (1×1) cell of the unreconstructed face", "note": "Bonds cut: 2 Si–N. With the rest in its lowest known form it would be 4.03 eV in r²SCAN+rVV10.", "r²SCAN+rVV10": 6.3, "RPBE": 5.54, "rev-vdW-DF2": 6.24, "HSE06": 6.32}, {"member": "13.5 per nm², or 2 for each (1×1) cell of the unreconstructed face", "note": "Bonds cut: 1 Si–N and 2 Si–Si.", "r²SCAN+rVV10": 5.38, "RPBE": 4.91, "rev-vdW-DF2": 5.39, "HSE06": 5.22}], "agreement": {"margin": 0.03, "all methods": {"on_each_member's_sign": {"agree": 5, "disagree": 0}, "on_each_pair's_order": {"agree": 8, "disagree": 1, "too_close_to_tell": 1}}, "RPBE against r²SCAN+rVV10": {"on_each_member's_sign": {"agree": 5, "disagree": 0}, "on_each_pair's_order": {"agree": 8, "disagree": 1, "too_close_to_tell": 1}, "mean_difference": -0.626, "mean_absolute_difference_as_percent_of_the_mean_size": 11.1, "mean_absolute_difference_in_changes_between_members_as_percent_of_their_mean_size": 35.1}, "rev-vdW-DF2 against r²SCAN+rVV10": {"on_each_member's_sign": {"agree": 5, "disagree": 0}, "on_each_pair's_order": {"agree": 9, "disagree": 1}, "mean_difference": -0.094, "mean_absolute_difference_as_percent_of_the_mean_size": 1.7, "mean_absolute_difference_in_changes_between_members_as_percent_of_their_mean_size": 25.8}, "HSE06 against r²SCAN+rVV10": {"on_each_member's_sign": {"agree": 5, "disagree": 0}, "on_each_pair's_order": {"agree": 10, "disagree": 0}, "mean_difference": -0.138, "mean_absolute_difference_as_percent_of_the_mean_size": 2.6, "mean_absolute_difference_in_changes_between_members_as_percent_of_their_mean_size": 24.0}}}]}